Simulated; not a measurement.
{"formula": "SrIn2SnCl6", "space_group": "R3", "property": "band gap", "method": {"name": "HSE06, without phonons or spin–orbit coupling, but for the values that name the coupling", "program": "dft", "known_error": "In our tests on 31 oxides and halides of Zn, Cd, Ga, In, Ge, Sn or Sb, HSE06's gap was nearly always narrower than the measured one, by 0.55 eV on average."}, "notes": ["The change that spin–orbit coupling makes to the gap is from HSE06 made self-consistent with it.", "Coordinates of k are in the reciprocal axes of the conventional cell."], "caution": "The crystal's structure or ground state is in some doubt; see the notes after the results.", "structure": {"cell": {"a": 7.995, "c": 15.797}, "sites": [["Sr", "3a", 0, 0, 0], ["In", "3a", 0, 0, 0.2579], ["In", "3a", 0, 0, 0.7559], ["Sn", "3a", 0, 0, 0.5014], ["Cl", "9b", 0.06, 0.4196, 0.7929], ["Cl", "9b", 0.0574, 0.6211, 0.2834]], "relaxed_in": "r²SCAN+rVV10", "starting_structure": "a calculated one from the Alexandria database"}, "values": {"band_gap_eV": 3.45, "gap_type": "direct", "valence_top_at": "zone-boundary point k = (0, 0, 1.5)", "conduction_bottom_at": "zone-boundary point k = (0, 0, 1.5)", "least_direct_gap_eV": 3.45, "band_gap_with_spin_orbit_eV": 3.42, "least_direct_gap_with_spin_orbit_eV": 3.42}, "ground_state": {"method": "r²SCAN+rVV10", "program": "dft", "energy_above_hull_meV_per_atom": 88, "band_gap_eV": 2.97, "band_gap_with_spin_orbit_eV": 2.94, "magnetic_order": "none"}, "notes_on_the_results": {"notes": ["The remaining notes are on the crystal's structure and ground state.", "The crystal's relaxation moved far from the starting structure."]}, "run_times": {"this_property": ["HSE06 single point with band energies, 2 runs (10 atoms): 10 s (3×3×3 k-mesh, bands at 1 k-point) and 26 s (50 k-points, bands at 2 k-points) on 16 vCPUs.", "HSE06+SOC single point with band energies (10 atoms, 3×3×3 k-mesh, bands at 1 k-point): 2.4 min on 16 vCPUs (Intel Xeon).", "Together these used 48 vCPU-minutes."]}}